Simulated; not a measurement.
{"formula": "CuAl3As2Se2", "space_group": "P-4m2", "property": "point defect", "of": {"defect": "As vacancy"}, "method": {"name": "HSE06 supercell at one k-point, with the atoms held where r²SCAN left them after a search in PBEsol, and corrected for its size", "program": "VASP 6.6.1, with our DFT code for the band gap and the permittivities, and pydefect 0.10.1 for the correction", "known_error": "Seven anion vacancies' levels were 0.5 eV from measured ones on average."}, "notes": ["Charges from +3 to −3 were calculated, in a supercell of 64 atoms whose images lie 11.2 Å apart. There, at one mean-value k-point, away from Γ, VASP relaxed 20 defect structures with PBEsol, and then, with r²SCAN, the best at each charge that the defect held. A relaxation stops, often at its first step in the second functional, once it is predicted to gain under 4 meV more in the first or 8 meV in the second, and that gain is counted. One that runs out of steps may have up to 50 meV left. The size correction (after Kumagai and Oba) uses a static permittivity of 9.4 to 9.7 by axis.", "Only the nearest neighbours are listed, so longer bonds may be left out.", "The remaining notes are on the crystal's structure and ground state.", "r²SCAN puts Cu's and Ag's filled d levels too high, so such a compound's gap is typically 0.6 to 1.1 eV too narrow, and can close."], "caution": "Some of these results are doubtful; see the notes after them.", "structure": {"cell": {"a": 3.972, "c": 11.271}, "sites": [["Cu", "1a", 0, 0, 0], ["Al", "1d", 0, 0, 0.5], ["Al", "2f", 0.5, 0.5, 0.2469], ["As", "2g", 0, 0.5, 0.3728], ["Se", "2g", 0, 0.5, 0.8779]], "relaxed_in": "r²SCAN", "starting_structure": "a calculated one, made by putting other elements into a structure from the Materials Project or the Crystallography Open Database and relaxing it with the learned potential PET-OMat"}, "values": {"host_band_gap_eV": 2.03, "stable_charges": [1, -1, -2, -3], "further_charges_may_be_stable": true, "transition_levels": [{"charges": "+1/-1", "above_valence_band_eV": 0.84, "below_conduction_band_eV": 1.19}, {"charges": "-1/-2", "above_valence_band_eV": 1.97, "below_conduction_band_eV": 0.06}, {"charges": "-2/-3", "above_valence_band_eV": 2.02, "below_conduction_band_eV": 0.01}]}, "ground_state": {"method": "r²SCAN", "program": "our DFT code", "energy_above_hull_meV_per_atom": 10, "magnetic_order": "none"}, "notes_on_the_results": {"notes": ["VASP then ran HSE06 on five of the defect's structures and on the perfect cell, with the atoms held. Those are the states that were stable in r²SCAN or might become so, and the hybrid hasn't tested any other charge. The valence-band top is the perfect cell's highest level, moved by r²SCAN's step from its k-point to the true top, and the gap of 2.0 eV is HSE06's by our DFT code.", "As the Fermi level rises through the gap, the defect's charge goes from +1 to −1, then −2, then −3. (+1/−1) lies 0.84 eV above the valence-band top and 1.19 eV below the conduction-band bottom. It takes more than one electron at once (negative U), and there the charge 0 lies 0.46 eV higher. (−1/−2) lies 1.97 eV above the valence-band top and 0.06 eV below the conduction-band bottom. (−2/−3) lies 2.02 eV above the valence-band top and 0.01 eV below the conduction-band bottom.", "Counting from the valence-band top, the study from r²SCAN's energies, in the same gap, has (+1/−1) at 0.95 eV; (−1/−2) at 1.94 eV.", "At a charge of +1, one Al atom nearby moves 1.2 Å away from the site, and then has 2 Se at 2.38 Å, 1 As at 2.42 Å and 2 Cu at 2.76 Å. At a charge of −1, its 4 nearest Al (at first 2.45 Å away) move about 0.35 Å inwards. At a charge of −2, with one unpaired electron and 42% of the atoms' spin on three Al and one Se, its 4 nearest Al (at first 2.45 Å away) move about 0.5 Å inwards. At a charge of −3, its 4 nearest Al (at first 2.45 Å away) move about 0.6 Å inwards.", "That near the conduction-band bottom, and at so high a charge, (−1/−2) and (−2/−3) may not lie in the gap at all, given the error of the correction for the cell's size.", "The study in r²SCAN has these doubts, which the hybrid hasn't tested. With the Fermi level at the valence-band top, Se on As's site and a distant vacancy of Se together cost 1.4 eV less, so there this vacancy may turn into such a pair.", "The charge −2 is stable by only 0.03 eV, which is within this method's error, so it may not be stable at all."]}, "run_times": {"this_property": ["Our DFT code, r²SCAN single point (8 atoms, 50 k-points): 8 s on 4 vCPUs (AMD EPYC).", "Our DFT code, HSE06 single point with band energies (8 atoms, 147 k-points, bands at 3 k-points): 88 s on 16 vCPUs (AMD EPYC).", "Our DFT code, r²SCAN single point with band energies (8 atoms, 150 k-points, bands at 4 k-points): 13 s on 4 vCPUs (AMD EPYC).", "Our DFT code, r²SCAN DFPT Γ-point phonons, permittivity and Born charges with their ground state (8 atoms, 128 k-points, further k-points of its own for the field's response): 41 s on 16 vCPUs (AMD EPYC).", "pydefect, finite-size charge corrections, 25 runs: 2 to 4 s each on 4 vCPUs, summing to 64 s.", "Its runs, timed or not, include those on the perfect crystal, and the semilocal search for the defect's structures."]}}